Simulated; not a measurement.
{"formula": "Y3NiGa5", "space_group": "P-62m", "property": "orbital make-up of the electronic states", "method": {"name": "r²SCAN, with Löwdin's projections of the states", "program": "our DFT code", "known_error": "In our tests on 61 crystals, our DFT code and VASP agreed within 0.05 eV on a centre and 1 point on a share nine times in ten, but another choice of orbitals often changes a share by 10 to 60% of itself, and typically moves a centre by 0.1 eV, or by 0.3 for an early metal's d and 0.7 for a metal's p."}, "notes": ["Our DFT code projects the states on free atoms' orbitals, made orthogonal by Löwdin's method, and our own script averages over energy, so counts and shares are approximate.", "A shell's centre is the mean energy of the middle 80% of its filled states, over all its element's atoms, and its marks are the means around their 10% and 90% points. Its count includes its share of the bonds, so a formally empty shell has one too.", "Energies are from the Fermi level, and states are counted down to −12 eV, or −17 for Y 4d, Ga 4s and Ga 4p. A shell may have gaps between its marks, so its centre is a mean and needn't be a level. Weight in a distant band can pull a mark far out, and the centre too.", "Densities of states are of both spins, and are converged to about 5%, except beside narrow peaks and in dips. Those at the Fermi level are averaged over about 0.1 eV, so beside a steep edge they take in its tail.", "The rest of the states lies in shells that aren't named, such as most elements' outer s, or in no orbital, as between the atoms. Most metals' empty p shells aren't projected on, so their neighbours' counts and shares take in part of that weight.", "The d shell of Y is wide enough to take in part of the neighbours' states, so its weight in the filled states and at the Fermi level can be too high."], "values": {"filled_shells": {"Y 4d": {"electrons_per_atom": 2.1, "centre_eV": -2.37, "lower_mark_eV": -6.7, "upper_mark_eV": -0.6}, "Ni 3d": {"electrons_per_atom": 8.8, "centre_eV": -2.11, "lower_mark_eV": -2.9, "upper_mark_eV": -1.3}, "Ga 4s": {"electrons_per_atom": 1.0, "centre_eV": -6.8, "lower_mark_eV": -9.3, "upper_mark_eV": -3.2}, "Ga 4p": {"electrons_per_atom": 2.3, "centre_eV": -2.88, "lower_mark_eV": -7.2, "upper_mark_eV": -0.9}}, "states_at_the_fermi_level_per_eV_per_atom": 0.25, "mean_states_per_eV_per_atom_in_ranges_from_the_fermi_level": {"−1.5 to 0 eV": 0.58, "−0.3 to 0 eV": 0.22, "0 to 0.3 eV": 0.35, "0 to 1.5 eV": 0.4}, "shares_at_the_fermi_level_percent": {"Y 4d": 54, "Ga 4p": 29, "Ni 3d": 8, "Ga 4s": 3, "the rest": 5}, "states_at_the_fermi_level_per_eV_per_atom_of_its_element": {"Y 4d": 0.4, "Ni 3d": 0.17, "Ga 4s": 0.014, "Ga 4p": 0.13}}, "structure": {"cell": {"a": 6.872, "c": 4.206}, "sites": [["Y", "3f", 0.4038, 0, 0], ["Ni", "1a", 0, 0, 0], ["Ga", "2d", "1/3", "2/3", 0.5], ["Ga", "3g", 0.7659, 0, 0.5]], "relaxed_in": "r²SCAN", "starting_structure": "a calculated one from the Open Quantum Materials Database"}, "ground_state": {"method": "r²SCAN", "program": "our DFT code", "energy_above_hull_meV_per_atom": 12, "magnetic_order": "none"}, "notes_on_the_results": {"notes": ["Within 1.5 eV of the Fermi level the density of states, per eV and atom and averaged over about 0.1 eV, is highest (1.24) at −1.15 eV. It stays above half of that from −1.43 to −0.88 eV. Within 1.5 eV of the Fermi level it is lowest (0.22) at −0.25 eV."]}, "run_times": {"this_property": ["Our DFT code, r²SCAN single point with density of states (9 atoms, 324 k-points, 1,936-point k-mesh for the density of states): 21 s on 16 vCPUs (AMD EPYC)."]}}